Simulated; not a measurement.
{"formula": "V2Ir5Pt", "space_group": "Amm2", "property": "Bader charges", "method": {"name": "r²SCAN, with Bader's analysis of the density", "program": "our DFT code", "known_error": "In our tests on over 100 crystals, our DFT code's and VASP's mean charges of an element differed by 0.01 e in the median, and by about 0.3 e at most, in perchlorates, where our DFT code's match a calculation with all the electrons."}, "notes": ["A Bader charge is not an oxidation state: in a salt it's usually smaller, and in an alloy it also counts how the atoms share the space.", "Our own script averages the atoms' charges, and gives any maximum of the density on a bond between two like atoms of a non-metal or metalloid to those atoms.", "Electrons between the atoms, as in an electride, count as an atom's unless the density has a maximum there.", "The values leave out spin–orbit coupling."], "values": {"mean_charges_e": {"V": 1.4, "Ir": -0.45, "Pt": -0.57}, "mean_basin_volumes_Å3": {"V": 8.5, "Ir": 15.7, "Pt": 15.9}}, "structure": {"cell": {"a": 4.337, "b": 5.456, "c": 9.394}, "sites": [["V", "2a", 0, 0, 0], ["V", "2b", 0.5, 0, 0.3268], ["Ir", "2a", 0, 0, 0.4947], ["Ir", "4d", 0, 0.2475, 0.2451], ["Ir", "4e", 0.5, 0.2492, 0.0779], ["Pt", "2b", 0.5, 0, 0.8302]], "relaxed_in": "r²SCAN", "starting_structure": "a calculated one from the Open Quantum Materials Database"}, "ground_state": {"method": "r²SCAN", "program": "our DFT code", "energy_above_hull_meV_per_atom": 25, "magnetic_order": "none"}, "run_times": {"this_property": ["Our DFT code, r²SCAN single point with Bader charges (8 atoms, 864 k-points): 71 s on 4 vCPUs (AMD EPYC)."]}}